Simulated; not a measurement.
{"material": "ZrW₂ on InGaP₂(110)", "family": "metallic compounds on III–V and II–VI semiconductors", "design": {"semiconductor": "InGaP2", "face": "(110)", "contact": "ZrW2"}, "name": "ZrW₂ on InGaP₂(110)", "semiconductor": "InGaP2", "semiconductor_face": "(110)", "contact": "ZrW2", "contact_structure": "relaxed from COD 1540828", "contact_space_group": "Fd-3m", "spin": "none, so any magnetic order is left out", "terminating_element": null, "segregated_element": null, "method": "Periodic cells of alternating semiconductor and contact, each with two interfaces and its own orientation of the contact, which takes the strain. The learned potential PET-MAD chose each cell's endings and arrangement. Our DFT code then relaxed all but the semiconductor's middle in r²SCAN (PAW, 480 eV). A barrier joins r²SCAN's Fermi level to the bulk's HSE06 band edges through the electrostatic potential in that middle, with spin–orbit coupling in the valence edge. It and the interface energy are means of the cell's two interfaces. The interface energy is against the bulk semiconductor and the strained contact, whose strain energy is the learned potential's, at the chemical potentials given, which are in the middle of any range that is left free, and against the pure element for any added atoms. That with no reservoir has each cell at the potentials that favour it least, of those that the two crystals allow with the difference between the two mixed elements held as given. A relaxation has settled once its forces are under 0.12 eV/Å and the next step promises under 0.03 eV, or once they are under 0.35 eV/Å and two steps have gained under 0.03 eV.", "check_against_measurements": {"summary": "This method failed its comparison with measurements on such contacts. Against 47 published barriers of cleanly laid contacts on III–V crystals, nearly all pure metals and two on an antimony-covered face, it was 0.30 eV off (root mean square), and 0.19 eV too low on average. The difference between two contacts on one crystal was 0.22 eV off, which is worse than the 0.17 eV of predicting none, though the difference between two semiconductors under one metal did beat that. These compounds, the ordered alloys and interface energies are unchecked. So these values are this method's, and aren't known to be a real contact's.", "properties": {}}, "notes": ["every interface is clean and at 0 K; the search lets the outer 3 to 4 Å of each crystal mix, which for a reactive metal can take up most or all of the contact, as that may be only 11 Å thick", "the search is short and can miss the lowest arrangement, and the barriers have no image lowering or band bending", "the k-mesh is shifted to leave out the zone's centre, so states at a band's very edge aren't sampled; a negative barrier means that the Fermi level lies in the band, and its size is rough", "VASP supplied the band edges' small steps from the k-mesh to the true extrema, and the spin–orbit shift", "the two mixed elements' chemical potentials differ as the energies of formation of InP and GaP do, or as nearly as the contact allows", "InGaP₂ is an ordered crystal, which stands for the alloy with equal parts"], "caution": "Some of these results are doubtful; see the notes after them.", "electron_barrier_eV": 0.68, "hole_barrier_eV": 1.06, "hse06_band_gap_eV": 1.73, "interface_energy_J_per_m2": -0.1, "interface_energy_with_no_reservoir_J_per_m2": 0.13, "values_are": "means over the cells", "cells_without_a_result": 0, "barrier_standard_error_eV": 0.13, "barrier_standard_error_is": "from the difference between a cell's two interfaces", "chemical_potentials_against_the_elements_eV": {"In": -0.35, "Ga": -0.64, "P": -0.35, "Zr": -0.21, "W": -0.1}, "cells": [{"contact_face": "(110)", "contact_strains_percent": [5.9, 4.9], "area_angstrom2": 45.7, "formula": "Ga12In11P26W20Zr16", "electron_barrier_eV": 0.57, "hole_barrier_eV": 1.17, "interface_energy_J_per_m2": -0.59, "rough_electron_barriers_at_the_semiconductors_upper_and_lower_faces_from_the_field_in_its_middle_eV": [0.35, 0.78], "depth_of_the_deepest_atom_whose_bonding_differs_from_the_bulks_angstrom": 4.0, "k_mesh": [6, 4, 1], "largest_force_eV_per_angstrom": 0.066, "relaxation_settled": true, "thickest_mixed_layer_angstrom": 2.5, "contact_atoms": 36, "contact_atoms_over_3.6_angstrom_from_the_semiconductors": 20, "structure_from_the_learned_potential": {"lattice_angstrom": [[0.0, 5.714, 0.0], [-8.004, 0.0, 0.0], [0.466, 1.748, 39.419]], "species": ["Zr", "W", "W", "Zr", "W", "W", "Zr", "W", "Zr", "W", "P", "P", "P", "P", "Zr", "Zr", "Ga", "Ga", "In", "In", "P", "P", "Ga", "P", "Ga", "P", "P", "In", "P", "In", "Ga", "P", "Ga", "P", "P", "In", "P", "In", "Ga", "P", "Ga", "P", "P", "In", "P", "In", "Ga", "P", "Ga", "P", "P", "P", "In", "In", "Ga", "P", "Ga", "P", "Zr", "In", "P", "Zr", "Zr", "Zr", "P", "W", "W", "W", "W", "Zr", "Zr", "W", "W", "Zr", "Zr", "W", "W", "W", "W", "Zr", "Zr", "W", "W", "W", "W"], "cartesian_positions_angstrom": [[-2.155, 3.613, -15.919], [-7.05, 2.19, -15.888], [-7.052, 5.036, -15.88], [-4.084, 0.76, -15.811], [-1.072, 0.761, -14.721], [-5.053, 3.609, -14.351], [-0.247, 3.624, -13.54], [-3.062, 5.032, -13.284], [-6.194, 0.715, -13.212], [-3.006, 2.139, -13.232], [-0.901, 0.674, -12.383], [-6.256, 3.452, -12.073], [-1.926, 3.549, -11.574], [-4.043, 0.804, -11.464], [-4.208, 3.967, -10.653], [-7.959, 4.917, -10.523], [-6.193, 1.4, -10.348], [-2.36, 0.533, -9.626], [-2.046, 2.748, -8.094], [-5.999, 2.833, -8.064], [-3.937, 4.507, -8.049], [-0.048, 4.369, -7.963], [-4.002, 0.0, -6.003], [-6.003, 1.308, -6.003], [0.0, 0.0, -6.003], [-2.001, 1.308, -6.003], [-4.002, 4.406, -4.002], [-6.003, 2.857, -4.002], [0.0, 4.406, -4.002], [-2.001, 2.857, -4.002], [-4.002, 0.0, -2.001], [-6.003, 1.308, -2.001], [0.0, 0.0, -2.001], [-2.001, 1.308, -2.001], [-4.002, 4.406, 0.0], [-6.003, 2.857, 0.0], [0.0, 4.406, 0.0], [-2.001, 2.857, 0.0], [-4.002, 0.0, 2.001], [-6.003, 1.308, 2.001], [0.0, 0.0, 2.001], [-2.001, 1.308, 2.001], [-4.002, 4.406, 4.002], [-6.003, 2.857, 4.002], [0.0, 4.406, 4.002], [-2.001, 2.857, 4.002], [-4.002, 0.0, 6.003], [-6.003, 1.308, 6.003], [0.0, 0.0, 6.003], [-2.001, 1.308, 6.003], [-4.032, 4.384, 7.98], [-7.984, 4.468, 8.051], [-1.964, 2.907, 7.95], [-6.064, 2.807, 8.031], [-4.0, 5.857, 9.849], [-2.027, 1.376, 9.961], [-0.198, 5.61, 10.206], [-5.968, 1.439, 10.311], [-6.036, 4.15, 11.247], [-0.842, 2.848, 11.666], [-3.682, 4.836, 12.064], [-6.599, 1.106, 12.947], [-3.486, 2.411, 13.22], [-1.46, 5.346, 13.274], [-6.739, 4.018, 13.7], [-4.58, 5.277, 14.33], [-0.668, 2.518, 14.469], [-2.631, 3.915, 15.702], [-2.628, 1.046, 15.712], [-5.592, 2.495, 15.753], [-7.605, 5.41, 15.821], [-4.612, 5.362, 17.005], [-0.613, 2.504, 17.041], [-3.601, 2.503, 18.33], [-1.657, 5.358, 18.327], [-6.602, 3.94, 18.331], [-6.599, 1.074, 18.342], [-0.624, 2.507, 19.617], [-4.618, 5.363, 19.644], [-7.598, 5.361, 20.93], [-5.636, 2.506, 20.957], [-2.652, 1.067, 20.946], [-2.649, 3.941, 20.944], [-4.624, 5.362, 22.319], [-0.63, 2.508, 22.175]]}, "structure_relaxed_in_r2scan": {"lattice_angstrom": [[0.0, 5.714, 0.0], [-8.004, 0.0, 0.0], [0.449, 1.69, 39.37]], "species": ["Zr", "W", "W", "Zr", "W", "W", "Zr", "W", "Zr", "W", "P", "P", "P", "P", "Zr", "Zr", "Ga", "Ga", "In", "In", "P", "P", "Ga", "P", "Ga", "P", "P", "In", "P", "In", "Ga", "P", "Ga", "P", "P", "In", "P", "In", "Ga", "P", "Ga", "P", "P", "In", "P", "In", "Ga", "P", "Ga", "P", "P", "P", "In", "In", "Ga", "P", "Ga", "P", "Zr", "In", "P", "Zr", "Zr", "Zr", "P", "W", "W", "W", "W", "Zr", "Zr", "W", "W", "Zr", "Zr", "W", "W", "W", "W", "Zr", "Zr", "W", "W", "W", "W"], "cartesian_positions_angstrom": [[-2.142, 3.674, -15.922], [-7.021, 2.227, -15.897], [-7.039, 5.074, -15.892], [-4.061, 0.828, -15.828], [-1.073, 0.794, -14.716], [-5.026, 3.624, -14.367], [-0.211, 3.627, -13.578], [-3.095, 5.072, -13.27], [-6.175, 0.754, -13.257], [-2.978, 2.131, -13.213], [-0.946, 0.669, -12.378], [-6.207, 3.623, -12.103], [-1.884, 3.612, -11.607], [-4.072, 0.831, -11.393], [-4.128, 3.866, -10.629], [-7.938, 4.964, -10.524], [-6.197, 1.518, -10.427], [-2.421, 0.502, -9.622], [-2.075, 2.735, -8.115], [-6.01, 2.822, -8.079], [-3.962, 4.524, -8.055], [-0.058, 4.358, -7.975], [-4.002, 0.0, -6.003], [-6.003, 1.308, -6.003], [0.0, 0.0, -6.003], [-2.001, 1.308, -6.003], [-4.002, 4.406, -4.002], [-6.003, 2.857, -4.002], [0.0, 4.406, -4.002], [-2.001, 2.857, -4.002], [-4.002, 0.0, -2.001], [-6.003, 1.308, -2.001], [0.0, 0.0, -2.001], [-2.001, 1.308, -2.001], [-4.002, 4.406, 0.0], [-6.003, 2.857, 0.0], [0.0, 4.406, 0.0], [-2.001, 2.857, 0.0], [-4.002, 0.0, 2.001], [-6.003, 1.308, 2.001], [0.0, 0.0, 2.001], [-2.001, 1.308, 2.001], [-4.002, 4.406, 4.002], [-6.003, 2.857, 4.002], [0.0, 4.406, 4.002], [-2.001, 2.857, 4.002], [-4.002, 0.0, 6.003], [-6.003, 1.308, 6.003], [0.0, 0.0, 6.003], [-2.001, 1.308, 6.003], [-4.042, 4.406, 7.989], [-7.985, 4.454, 8.049], [-1.984, 2.914, 7.96], [-6.048, 2.787, 8.05], [-4.041, 5.847, 9.901], [-2.053, 1.4, 9.973], [-0.211, 5.622, 10.184], [-6.029, 1.449, 10.314], [-6.077, 4.116, 11.226], [-0.883, 2.878, 11.68], [-3.702, 4.802, 12.086], [-6.569, 1.102, 12.967], [-3.481, 2.439, 13.283], [-1.509, 5.357, 13.323], [-6.712, 4.046, 13.7], [-4.536, 5.257, 14.398], [-0.623, 2.53, 14.459], [-2.606, 3.934, 15.75], [-2.601, 1.066, 15.734], [-5.583, 2.51, 15.771], [-7.606, 5.426, 15.834], [-4.611, 5.385, 17.024], [-0.605, 2.507, 17.034], [-3.59, 2.515, 18.327], [-1.64, 5.382, 18.335], [-6.598, 3.943, 18.346], [-6.596, 1.082, 18.353], [-0.611, 2.5, 19.597], [-4.602, 5.367, 19.633], [-7.586, 5.366, 20.9], [-5.597, 2.522, 20.923], [-2.622, 1.076, 20.902], [-2.623, 3.939, 20.921], [-4.593, 5.367, 22.272], [-0.612, 2.492, 22.138]]}}, {"contact_face": "(100)", "contact_strains_percent": [4.9, -0.2], "area_angstrom2": 91.5, "formula": "Ga28In26P56W42Zr27", "electron_barrier_eV": 0.7, "hole_barrier_eV": 1.04, "interface_energy_J_per_m2": 0.2, "depth_of_the_deepest_atom_whose_bonding_differs_from_the_bulks_angstrom": 3.8, "k_mesh": [4, 2, 1], "largest_force_eV_per_angstrom": 0.103, "relaxation_settled": true, "thickest_mixed_layer_angstrom": 2.2, "contact_atoms": 69, "contact_atoms_over_3.6_angstrom_from_the_semiconductors": 42, "structure_from_the_learned_potential": {"lattice_angstrom": [[-8.004, 0.0, 0.0], [-4.002, -11.427, 0.0], [3.397, 0.545, 41.08]], "species": ["W", "W", "W", "W", "W", "W", "Zr", "Zr", "Zr", "W", "W", "W", "W", "W", "W", "Zr", "Zr", "Zr", "P", "P", "P", "Ga", "P", "In", "Zr", "Zr", "P", "Ga", "P", "In", "Ga", "P", "Ga", "In", "In", "P", "P", "In", "P", "In", "P", "Ga", "P", "Ga", "P", "Ga", "P", "Ga", "P", "P", "In", "P", "In", "P", "In", "P", "In", "Ga", "P", "Ga", "P", "Ga", "P", "Ga", "P", "P", "In", "P", "In", "P", "In", "P", "In", "Ga", "P", "Ga", "P", "Ga", "P", "Ga", "P", "P", "In", "P", "In", "P", "In", "P", "In", "Ga", "P", "Ga", "P", "Ga", "P", "Ga", "P", "P", "P", "P", "P", "In", "In", "In", "In", "Ga", "Ga", "Ga", "P", "P", "Ga", "P", "P", "P", "P", "P", "In", "Ga", "P", "In", "In", "Zr", "In", "P", "Ga", "Ga", "Ga", "P", "P", "P", "P", "Zr", "Zr", "Zr", "W", "W", "W", "W", "W", "W", "Zr", "Zr", "Zr", "W", "W", "W", "W", "W", "W", "Zr", "Zr", "Zr", "W", "W", "W", "W", "W", "W", "Zr", "Zr", "Zr", "W", "W", "W", "W", "W", "W", "Zr", "Zr", "Zr", "W", "W", "W", "W", "W", "W", "Zr", "Zr", "Zr"], "cartesian_positions_angstrom": [[-5.251, -11.204, -15.579], [-11.222, -9.256, -15.592], [-9.269, -7.332, -15.566], [-5.305, -3.563, -15.535], [-7.298, -5.44, -15.542], [-3.281, -1.64, -15.519], [-4.352, -6.47, -14.707], [-8.285, -10.208, -14.7], [-8.317, -2.619, -14.59], [-7.198, -7.419, -13.786], [-5.199, -9.29, -13.781], [-11.304, -11.166, -13.689], [-9.38, -5.432, -13.676], [-5.292, -1.574, -13.644], [-3.416, -3.541, -13.617], [-2.277, -0.546, -12.772], [-10.197, -8.208, -12.792], [-6.283, -4.52, -12.763], [-7.199, -9.436, -12.356], [-3.539, -5.753, -12.313], [-7.201, -1.741, -12.08], [-9.172, -10.922, -11.89], [-8.142, -6.445, -11.804], [-1.411, -3.29, -11.726], [-5.222, -7.728, -11.578], [-4.608, -2.112, -10.909], [-10.794, -9.526, -10.508], [-0.159, -0.081, -10.407], [-5.837, -4.347, -10.003], [-6.867, -10.938, -9.944], [-3.812, -5.597, -9.79], [-1.811, -4.383, -9.547], [-7.862, -5.67, -9.598], [-6.042, -8.788, -8.18], [-10.028, -8.684, -8.148], [-3.994, -1.241, -8.111], [-7.953, -1.14, -8.1], [-6.043, -2.778, -7.923], [-4.042, -7.127, -7.995], [-1.935, -2.643, -7.784], [-7.962, -7.173, -7.853], [-8.004, -5.714, -6.003], [-10.005, -10.119, -6.003], [-4.002, -5.714, -6.003], [-6.003, -10.119, -6.003], [-4.002, 0.0, -6.003], [-6.003, -4.406, -6.003], [0.0, 0.0, -6.003], [-2.001, -4.406, -6.003], [-8.004, -7.021, -4.002], [-10.005, -8.57, -4.002], [-4.002, -7.021, -4.002], [-6.003, -8.57, -4.002], [-4.002, -1.308, -4.002], [-6.003, -2.857, -4.002], [-8.004, -1.308, -4.002], [-2.001, -2.857, -4.002], [-8.004, -5.714, -2.001], [-10.005, -10.119, -2.001], [-4.002, -5.714, -2.001], [-6.003, -10.119, -2.001], [-4.002, 0.0, -2.001], [-6.003, -4.406, -2.001], [0.0, 0.0, -2.001], [-2.001, -4.406, -2.001], [-8.004, -7.021, 0.0], [-10.005, -8.57, 0.0], [-4.002, -7.021, 0.0], [-6.003, -8.57, 0.0], [-4.002, -1.308, 0.0], [-6.003, -2.857, 0.0], [-8.004, -1.308, 0.0], [-2.001, -2.857, 0.0], [-8.004, -5.714, 2.001], [-10.005, -10.119, 2.001], [-4.002, -5.714, 2.001], [-6.003, -10.119, 2.001], [-4.002, 0.0, 2.001], [-6.003, -4.406, 2.001], [0.0, 0.0, 2.001], [-2.001, -4.406, 2.001], [-8.004, -7.021, 4.002], [-10.005, -8.57, 4.002], [-4.002, -7.021, 4.002], [-6.003, -8.57, 4.002], [-4.002, -1.308, 4.002], [-6.003, -2.857, 4.002], [-8.004, -1.308, 4.002], [-2.001, -2.857, 4.002], [-8.004, -5.714, 6.003], [-10.005, -10.119, 6.003], [-4.002, -5.714, 6.003], [-6.003, -10.119, 6.003], [-4.002, 0.0, 6.003], [-6.003, -4.406, 6.003], [0.0, 0.0, 6.003], [-2.001, -4.406, 6.003], [-7.992, -1.388, 7.936], [-7.99, -7.005, 7.966], [-4.029, -1.341, 7.999], [-4.01, -6.979, 8.041], [-10.009, -8.52, 7.97], [-2.026, -2.872, 8.007], [-5.994, -8.562, 8.005], [-5.993, -2.936, 8.076], [-7.983, -0.02, 9.826], [-4.063, 0.003, 9.945], [-7.96, -5.763, 9.97], [-10.038, -10.108, 9.916], [-6.008, -10.204, 9.935], [-4.077, -5.769, 10.105], [-1.994, -4.448, 10.11], [-6.01, -4.376, 10.216], [-7.78, -1.343, 11.799], [-7.973, -7.204, 11.815], [-4.121, -1.363, 11.911], [-1.954, -2.6, 11.942], [-5.962, -2.851, 12.052], [-4.07, -7.05, 12.129], [-9.987, -8.825, 12.112], [-5.905, -8.982, 12.148], [-9.912, -5.688, 12.671], [-6.811, 0.219, 13.595], [-2.944, -3.86, 14.122], [-3.894, -0.802, 14.3], [-7.732, -4.964, 14.384], [-5.906, -10.626, 14.389], [-6.841, -7.836, 14.431], [-6.139, -3.066, 14.546], [-9.92, -7.072, 14.889], [-3.799, -8.599, 14.954], [-4.775, -6.112, 15.023], [-0.861, -2.084, 15.183], [-8.883, -9.504, 15.311], [-4.012, -2.973, 16.023], [-5.908, -1.065, 16.053], [-1.879, -4.912, 16.076], [-3.889, -10.651, 16.196], [-7.873, -6.78, 16.314], [-5.812, -8.771, 16.382], [-2.881, -0.156, 17.027], [-6.878, -3.997, 17.065], [-2.865, -7.758, 17.297], [-3.876, -4.893, 17.958], [-1.904, -3.01, 17.946], [-7.896, -1.152, 17.989], [-9.865, -10.641, 18.035], [-5.848, -6.776, 18.085], [-7.873, -8.729, 18.099], [-4.868, -9.714, 19.008], [-8.885, -5.837, 18.971], [-4.886, -2.069, 18.891], [-7.868, -10.668, 19.888], [-3.878, -6.789, 19.924], [-7.884, -3.014, 19.864], [-1.883, -1.128, 19.861], [-9.87, -8.743, 19.934], [-5.875, -4.881, 19.885], [-6.877, -7.769, 20.854], [-2.885, -3.946, 20.813], [-6.878, -0.183, 20.829], [-5.886, -10.659, 21.778], [-9.885, -6.805, 21.769], [-5.879, -3.003, 21.774], [-3.88, -1.122, 21.771], [-3.882, -8.739, 21.78], [-7.88, -4.891, 21.776], [-8.874, -9.697, 22.707], [-4.884, -5.851, 22.711], [-0.885, -2.065, 22.72], [-3.873, -10.647, 23.65], [-7.879, -6.807, 23.636], [-3.885, -3.0, 23.682], [-5.878, -1.128, 23.674], [-5.87, -8.725, 23.642], [-1.887, -4.905, 23.643], [-2.88, -7.784, 24.535], [-6.918, -3.956, 24.626], [-2.88, -0.174, 24.625]]}, "structure_relaxed_in_r2scan": {"lattice_angstrom": [[-8.004, 0.0, 0.0], [-4.002, -11.427, 0.0], [3.432, 0.484, 41.134]], "species": ["W", "W", "W", "W", "W", "W", "Zr", "Zr", "Zr", "W", "W", "W", "W", "W", "W", "Zr", "Zr", "Zr", "P", "P", "P", "Ga", "P", "In", "Zr", "Zr", "P", "Ga", "P", "In", "Ga", "P", "Ga", "In", "In", "P", "P", "In", "P", "In", "P", "Ga", "P", "Ga", "P", "Ga", "P", "Ga", "P", "P", "In", "P", "In", "P", "In", "P", "In", "Ga", "P", "Ga", "P", "Ga", "P", "Ga", "P", "P", "In", "P", "In", "P", "In", "P", "In", "Ga", "P", "Ga", "P", "Ga", "P", "Ga", "P", "P", "In", "P", "In", "P", "In", "P", "In", "Ga", "P", "Ga", "P", "Ga", "P", "Ga", "P", "P", "P", "P", "P", "In", "In", "In", "In", "Ga", "Ga", "Ga", "P", "P", "Ga", "P", "P", "P", "P", "P", "In", "Ga", "P", "In", "In", "Zr", "In", "P", "Ga", "Ga", "Ga", "P", "P", "P", "P", "Zr", "Zr", "Zr", "W", "W", "W", "W", "W", "W", "Zr", "Zr", "Zr", "W", "W", "W", "W", "W", "W", "Zr", "Zr", "Zr", "W", "W", "W", "W", "W", "W", "Zr", "Zr", "Zr", "W", "W", "W", "W", "W", "W", "Zr", "Zr", "Zr", "W", "W", "W", "W", "W", "W", "Zr", "Zr", "Zr"], "cartesian_positions_angstrom": [[-5.33, -11.109, -15.608], [-11.299, -9.191, -15.628], [-9.37, -7.257, -15.619], [-5.354, -3.469, -15.605], [-7.382, -5.35, -15.607], [-3.335, -1.555, -15.587], [-4.461, -6.372, -14.793], [-8.352, -10.116, -14.719], [-8.348, -2.528, -14.645], [-7.338, -7.328, -13.861], [-5.257, -9.193, -13.819], [-11.347, -11.042, -13.726], [-9.435, -5.401, -13.686], [-5.297, -1.487, -13.717], [-3.466, -3.48, -13.673], [-2.336, -0.475, -12.831], [-10.425, -8.194, -12.841], [-6.32, -4.391, -12.828], [-7.135, -9.367, -12.328], [-3.657, -5.647, -12.423], [-7.2, -1.66, -12.135], [-9.119, -10.882, -11.966], [-8.106, -6.302, -11.85], [-1.453, -3.187, -11.78], [-5.53, -7.3, -11.604], [-4.623, -2.14, -11.026], [-10.588, -9.609, -10.525], [-0.151, -0.022, -10.471], [-5.824, -4.399, -10.074], [-6.862, -11.012, -9.945], [-3.77, -5.666, -9.797], [-1.819, -4.358, -9.617], [-7.87, -5.662, -9.59], [-6.009, -8.819, -8.215], [-9.999, -8.698, -8.15], [-4.005, -1.233, -8.079], [-7.957, -1.146, -8.107], [-6.04, -2.795, -7.972], [-4.014, -7.143, -7.959], [-1.948, -2.65, -7.801], [-7.944, -7.18, -7.857], [-8.004, -5.714, -6.003], [-10.005, -10.119, -6.003], [-4.002, -5.714, -6.003], [-6.003, -10.119, -6.003], [-4.002, 0.0, -6.003], [-6.003, -4.406, -6.003], [0.0, 0.0, -6.003], [-2.001, -4.406, -6.003], [-8.004, -7.021, -4.002], [-10.005, -8.57, -4.002], [-4.002, -7.021, -4.002], [-6.003, -8.57, -4.002], [-4.002, -1.308, -4.002], [-6.003, -2.857, -4.002], [-8.004, -1.308, -4.002], [-2.001, -2.857, -4.002], [-8.004, -5.714, -2.001], [-10.005, -10.119, -2.001], [-4.002, -5.714, -2.001], [-6.003, -10.119, -2.001], [-4.002, 0.0, -2.001], [-6.003, -4.406, -2.001], [0.0, 0.0, -2.001], [-2.001, -4.406, -2.001], [-8.004, -7.021, 0.0], [-10.005, -8.57, 0.0], [-4.002, -7.021, 0.0], [-6.003, -8.57, 0.0], [-4.002, -1.308, 0.0], [-6.003, -2.857, 0.0], [-8.004, -1.308, 0.0], [-2.001, -2.857, 0.0], [-8.004, -5.714, 2.001], [-10.005, -10.119, 2.001], [-4.002, -5.714, 2.001], [-6.003, -10.119, 2.001], [-4.002, 0.0, 2.001], [-6.003, -4.406, 2.001], [0.0, 0.0, 2.001], [-2.001, -4.406, 2.001], [-8.004, -7.021, 4.002], [-10.005, -8.57, 4.002], [-4.002, -7.021, 4.002], [-6.003, -8.57, 4.002], [-4.002, -1.308, 4.002], [-6.003, -2.857, 4.002], [-8.004, -1.308, 4.002], [-2.001, -2.857, 4.002], [-8.004, -5.714, 6.003], [-10.005, -10.119, 6.003], [-4.002, -5.714, 6.003], [-6.003, -10.119, 6.003], [-4.002, 0.0, 6.003], [-6.003, -4.406, 6.003], [0.0, 0.0, 6.003], [-2.001, -4.406, 6.003], [-7.972, -1.393, 7.922], [-7.962, -7.005, 7.963], [-4.009, -1.342, 8.005], [-3.992, -6.993, 8.021], [-9.981, -8.52, 7.981], [-2.007, -2.878, 8.03], [-5.975, -8.576, 8.02], [-5.97, -2.94, 8.088], [-7.918, -0.023, 9.817], [-4.012, -0.013, 9.983], [-7.953, -5.774, 9.984], [-9.982, -10.101, 9.921], [-5.955, -10.214, 9.946], [-4.026, -5.786, 10.093], [-1.967, -4.441, 10.114], [-5.975, -4.396, 10.215], [-7.703, -1.342, 11.765], [-7.958, -7.216, 11.829], [-4.016, -1.377, 11.961], [-1.835, -2.655, 12.019], [-5.884, -2.838, 12.04], [-4.015, -7.074, 12.089], [-9.95, -8.872, 12.161], [-5.881, -8.926, 12.132], [-9.868, -5.693, 12.722], [-6.893, 0.201, 13.622], [-3.001, -3.898, 14.164], [-3.909, -0.755, 14.323], [-7.789, -4.795, 14.404], [-5.952, -10.561, 14.373], [-6.84, -7.871, 14.48], [-6.108, -3.044, 14.586], [-10.03, -7.072, 14.942], [-3.816, -8.554, 14.967], [-4.812, -6.09, 15.056], [-0.907, -2.082, 15.242], [-8.956, -9.521, 15.356], [-4.0, -2.956, 16.09], [-5.952, -1.039, 16.08], [-1.904, -4.878, 16.137], [-3.953, -10.647, 16.202], [-7.923, -6.736, 16.305], [-5.863, -8.761, 16.45], [-2.909, -0.137, 17.088], [-6.917, -3.944, 17.103], [-2.929, -7.752, 17.375], [-3.942, -4.869, 18.01], [-1.95, -2.996, 17.998], [-7.941, -1.104, 18.018], [-9.902, -10.621, 18.054], [-5.922, -6.752, 18.114], [-7.92, -8.706, 18.132], [-4.917, -9.686, 19.05], [-8.93, -5.814, 18.995], [-4.925, -2.037, 18.915], [-7.918, -10.64, 19.93], [-3.938, -6.761, 19.963], [-7.937, -2.988, 19.895], [-1.923, -1.098, 19.903], [-9.916, -8.722, 19.97], [-5.934, -4.854, 19.921], [-6.927, -7.745, 20.883], [-2.931, -3.927, 20.835], [-6.914, -0.155, 20.846], [-5.923, -10.627, 21.806], [-9.927, -6.787, 21.792], [-5.929, -2.976, 21.79], [-3.92, -1.096, 21.788], [-3.921, -8.709, 21.803], [-7.928, -4.873, 21.795], [-8.917, -9.675, 22.725], [-4.936, -5.826, 22.729], [-0.923, -2.035, 22.734], [-3.908, -10.622, 23.664], [-7.92, -6.793, 23.643], [-3.926, -2.978, 23.669], [-5.922, -1.105, 23.676], [-5.913, -8.703, 23.648], [-1.935, -4.873, 23.638], [-2.933, -7.748, 24.554], [-6.961, -3.939, 24.636], [-2.904, -0.146, 24.629]]}}, {"contact_face": "(100)", "contact_strains_percent": [5.9, -1.1], "area_angstrom2": 91.5, "formula": "Ga28In27P55W35Zr24", "electron_barrier_eV": 0.76, "hole_barrier_eV": 0.97, "interface_energy_J_per_m2": 0.08, "rough_electron_barriers_at_the_semiconductors_upper_and_lower_faces_from_the_field_in_its_middle_eV": [1.07, 0.45], "depth_of_the_deepest_atom_whose_bonding_differs_from_the_bulks_angstrom": 3.7, "k_mesh": [6, 2, 1], "largest_force_eV_per_angstrom": 0.08, "relaxation_settled": true, "thickest_mixed_layer_angstrom": 2.6, "contact_atoms": 59, "contact_atoms_over_3.6_angstrom_from_the_semiconductors": 30, "structure_from_the_learned_potential": {"lattice_angstrom": [[0.0, 5.714, 0.0], [-16.008, 0.0, 0.0], [2.042, -0.662, 38.912]], "species": ["W", "W", "W", "W", "W", "W", "Zr", "Zr", "Zr", "W", "W", "W", "W", "W", "W", "Zr", "Zr", "Zr", "P", "P", "P", "Ga", "Ga", "P", "Zr", "Ga", "Ga", "Zr", "In", "In", "In", "P", "P", "In", "P", "P", "P", "P", "P", "P", "Ga", "Ga", "Ga", "Ga", "In", "In", "In", "In", "P", "P", "P", "P", "Ga", "P", "Ga", "P", "Ga", "P", "Ga", "P", "P", "In", "P", "In", "P", "In", "P", "In", "Ga", "P", "Ga", "P", "Ga", "P", "Ga", "P", "P", "In", "P", "In", "P", "In", "P", "In", "Ga", "P", "Ga", "P", "Ga", "P", "Ga", "P", "P", "In", "P", "In", "P", "In", "P", "In", "Ga", "P", "Ga", "P", "Ga", "P", "Ga", "P", "P", "P", "P", "P", "In", "In", "In", "In", "Ga", "Ga", "Ga", "P", "Ga", "In", "Zr", "In", "P", "In", "P", "P", "P", "P", "Zr", "Zr", "Zr", "W", "W", "W", "W", "W", "P", "Zr", "Zr", "Zr", "W", "W", "W", "W", "W", "W", "Zr", "Zr", "Zr", "W", "W", "W", "W", "W", "W", "Zr", "Zr", "Zr", "W", "W", "W", "W", "W", "W", "Zr", "Zr", "Zr"], "cartesian_positions_angstrom": [[-9.896, 2.105, -18.026], [-4.526, 2.17, -17.949], [-9.9, 4.964, -17.984], [-15.237, 2.161, -17.961], [-15.233, 5.002, -17.953], [-4.541, 5.006, -17.926], [-7.206, 3.628, -17.125], [-12.572, 3.588, -17.139], [-1.888, 3.693, -17.053], [-8.523, 0.676, -16.108], [-13.88, 0.711, -16.106], [-5.9, 0.709, -16.067], [-3.206, 0.792, -16.037], [-11.214, 0.604, -16.068], [-0.556, 0.793, -16.031], [-9.885, 3.347, -15.343], [-15.259, 3.538, -15.197], [-4.576, 3.51, -15.15], [-7.262, 2.432, -14.808], [-12.488, 2.377, -14.8], [-1.883, 2.456, -14.666], [-12.745, 4.795, -14.372], [-7.179, 5.004, -14.181], [-9.789, 5.732, -14.124], [-1.888, 5.1, -13.856], [-4.566, 0.624, -13.745], [-15.177, 0.675, -13.75], [-11.586, 1.126, -12.735], [-9.628, 3.196, -12.314], [-5.697, 2.576, -12.135], [-14.307, 2.706, -12.068], [-3.891, 4.542, -12.125], [0.025, 4.632, -12.05], [-1.926, 2.676, -12.019], [-12.087, 4.223, -11.918], [-7.519, 4.394, -11.868], [-10.031, 1.261, -10.285], [-14.01, 1.316, -9.947], [-2.0, 1.262, -9.969], [-5.935, 1.336, -9.949], [-7.94, 5.756, -9.996], [-4.024, 5.675, -9.973], [-15.978, 5.719, -9.918], [-12.058, 5.617, -9.926], [-9.995, 2.757, -8.126], [-13.991, 2.879, -7.959], [-2.003, 2.859, -7.977], [-6.011, 2.899, -7.969], [-8.039, 4.41, -8.03], [-16.007, 4.39, -7.986], [-3.985, 4.4, -7.994], [-11.965, 4.366, -7.969], [-12.006, 0.0, -6.003], [-14.007, 1.308, -6.003], [-8.004, 0.0, -6.003], [-10.005, 1.308, -6.003], [-4.002, 0.0, -6.003], [-6.003, 1.308, -6.003], [0.0, 0.0, -6.003], [-2.001, 1.308, -6.003], [-12.006, 4.406, -4.002], [-14.007, 2.857, -4.002], [-8.004, 4.406, -4.002], [-10.005, 2.857, -4.002], [-4.002, 4.406, -4.002], [-6.003, 2.857, -4.002], [0.0, 4.406, -4.002], [-2.001, 2.857, -4.002], [-12.006, 0.0, -2.001], [-14.007, 1.308, -2.001], [-8.004, 0.0, -2.001], [-10.005, 1.308, -2.001], [-4.002, 0.0, -2.001], [-6.003, 1.308, -2.001], [0.0, 0.0, -2.001], [-2.001, 1.308, -2.001], [-12.006, 4.406, 0.0], [-14.007, 2.857, 0.0], [-8.004, 4.406, 0.0], [-10.005, 2.857, 0.0], [-4.002, 4.406, 0.0], [-6.003, 2.857, 0.0], [0.0, 4.406, 0.0], [-2.001, 2.857, 0.0], [-12.006, 0.0, 2.001], [-14.007, 1.308, 2.001], [-8.004, 0.0, 2.001], [-10.005, 1.308, 2.001], [-4.002, 0.0, 2.001], [-6.003, 1.308, 2.001], [0.0, 0.0, 2.001], [-2.001, 1.308, 2.001], [-12.006, 4.406, 4.002], [-14.007, 2.857, 4.002], [-8.004, 4.406, 4.002], [-10.005, 2.857, 4.002], [-4.002, 4.406, 4.002], [-6.003, 2.857, 4.002], [0.0, 4.406, 4.002], [-2.001, 2.857, 4.002], [-12.006, 0.0, 6.003], [-14.007, 1.308, 6.003], [-8.004, 0.0, 6.003], [-10.005, 1.308, 6.003], [-4.002, 0.0, 6.003], [-6.003, 1.308, 6.003], [0.0, 0.0, 6.003], [-2.001, 1.308, 6.003], [-15.922, 4.248, 7.803], [-4.013, 4.277, 7.851], [-7.904, 4.266, 7.884], [-12.094, 4.352, 7.921], [-10.027, 2.893, 7.944], [-1.979, 2.779, 8.172], [-5.937, 2.522, 8.313], [-13.922, 2.617, 8.264], [-12.513, 0.434, 9.376], [-15.897, 5.313, 9.842], [-8.592, 5.237, 9.86], [-10.303, 1.104, 9.855], [-4.395, 5.081, 9.981], [-1.551, 2.613, 10.996], [-6.442, 3.23, 11.283], [-14.671, 2.923, 11.31], [-7.181, 0.623, 11.356], [-9.332, 2.977, 11.407], [-2.445, 5.651, 11.506], [-13.406, 5.792, 11.549], [-11.755, 3.112, 12.147], [-4.181, 2.899, 12.199], [-10.823, 5.845, 12.409], [-15.903, 5.792, 12.5], [-4.987, 5.822, 12.591], [-13.217, 1.603, 13.456], [-2.517, 1.522, 13.479], [-7.832, 1.548, 13.49], [-2.488, 4.256, 13.51], [-13.267, 4.371, 13.521], [-7.681, 4.008, 13.879], [-15.884, 2.929, 14.321], [-10.434, 2.917, 14.44], [-5.218, 2.911, 14.578], [-9.16, 5.73, 15.153], [-6.496, 5.742, 15.307], [-1.184, 5.778, 15.316], [-14.534, 5.825, 15.318], [-11.834, 5.822, 15.3], [-3.835, 5.765, 15.377], [-7.852, 2.849, 16.334], [-2.499, 2.917, 16.294], [-13.179, 2.95, 16.242], [-5.171, 4.351, 17.236], [-15.848, 4.362, 17.191], [-10.513, 4.362, 17.153], [-5.164, 1.479, 17.232], [-15.845, 1.511, 17.18], [-10.525, 1.487, 17.162], [-7.86, 5.753, 18.11], [-2.492, 5.785, 18.157], [-13.184, 5.796, 18.126], [-6.515, 2.906, 19.074], [-1.158, 2.944, 19.094], [-11.86, 2.928, 19.054], [-3.82, 2.924, 19.092], [-14.516, 2.944, 19.077], [-9.203, 2.9, 19.049], [-5.166, 5.794, 20.028], [-15.845, 5.819, 20.043], [-10.528, 5.775, 20.012]]}, "structure_relaxed_in_r2scan": {"lattice_angstrom": [[0.0, 5.714, 0.0], [-16.008, 0.0, 0.0], [2.073, -0.639, 38.871]], "species": ["W", "W", "W", "W", "W", "W", "Zr", "Zr", "Zr", "W", "W", "W", "W", "W", "W", "Zr", "Zr", "Zr", "P", "P", "P", "Ga", "Ga", "P", "Zr", "Ga", "Ga", "Zr", "In", "In", "In", "P", "P", "In", "P", "P", "P", "P", "P", "P", "Ga", "Ga", "Ga", "Ga", "In", "In", "In", "In", "P", "P", "P", "P", "Ga", "P", "Ga", "P", "Ga", "P", "Ga", "P", "P", "In", "P", "In", "P", "In", "P", "In", "Ga", "P", "Ga", "P", "Ga", "P", "Ga", "P", "P", "In", "P", "In", "P", "In", "P", "In", "Ga", "P", "Ga", "P", "Ga", "P", "Ga", "P", "P", "In", "P", "In", "P", "In", "P", "In", "Ga", "P", "Ga", "P", "Ga", "P", "Ga", "P", "P", "P", "P", "P", "In", "In", "In", "In", "Ga", "Ga", "Ga", "P", "Ga", "In", "Zr", "In", "P", "In", "P", "P", "P", "P", "Zr", "Zr", "Zr", "W", "W", "W", "W", "W", "P", "Zr", "Zr", "Zr", "W", "W", "W", "W", "W", "W", "Zr", "Zr", "Zr", "W", "W", "W", "W", "W", "W", "Zr", "Zr", "Zr", "W", "W", "W", "W", "W", "W", "Zr", "Zr", "Zr"], "cartesian_positions_angstrom": [[-9.89, 2.078, -17.99], [-4.552, 2.124, -17.936], [-9.904, 4.934, -17.952], [-15.243, 2.12, -17.949], [-15.227, 4.968, -17.92], [-4.565, 4.972, -17.91], [-7.205, 3.603, -17.097], [-12.567, 3.576, -17.122], [-1.906, 3.628, -17.061], [-8.53, 0.651, -16.087], [-13.903, 0.643, -16.056], [-5.89, 0.674, -16.054], [-3.225, 0.731, -16.036], [-11.233, 0.564, -16.054], [-0.559, 0.721, -16.037], [-9.894, 3.316, -15.323], [-15.268, 3.449, -15.237], [-4.604, 3.465, -15.18], [-7.261, 2.392, -14.749], [-12.529, 2.32, -14.797], [-1.9, 2.398, -14.679], [-12.735, 4.724, -14.374], [-7.177, 4.951, -14.22], [-9.815, 5.674, -14.109], [-1.907, 4.982, -13.939], [-4.527, 0.626, -13.729], [-15.216, 0.623, -13.723], [-11.609, 1.101, -12.73], [-9.66, 3.179, -12.292], [-5.669, 2.562, -12.146], [-14.326, 2.713, -12.116], [-3.905, 4.587, -12.105], [0.001, 4.643, -12.059], [-1.996, 2.718, -12.004], [-12.112, 4.251, -11.902], [-7.53, 4.376, -11.892], [-10.028, 1.268, -10.26], [-13.971, 1.335, -9.969], [-1.98, 1.293, -9.962], [-5.944, 1.343, -9.936], [-7.929, 5.743, -10.026], [-4.016, 5.703, -9.969], [-15.946, 5.74, -9.947], [-12.035, 5.625, -9.912], [-9.985, 2.761, -8.125], [-13.997, 2.875, -7.977], [-1.997, 2.878, -7.978], [-6.011, 2.906, -7.976], [-8.036, 4.418, -8.028], [-16.0, 4.41, -7.992], [-3.985, 4.411, -7.986], [-11.966, 4.361, -7.956], [-12.006, 0.0, -6.003], [-14.007, 1.308, -6.003], [-8.004, 0.0, -6.003], [-10.005, 1.308, -6.003], [-4.002, 0.0, -6.003], [-6.003, 1.308, -6.003], [0.0, 0.0, -6.003], [-2.001, 1.308, -6.003], [-12.006, 4.406, -4.002], [-14.007, 2.857, -4.002], [-8.004, 4.406, -4.002], [-10.005, 2.857, -4.002], [-4.002, 4.406, -4.002], [-6.003, 2.857, -4.002], [0.0, 4.406, -4.002], [-2.001, 2.857, -4.002], [-12.006, 0.0, -2.001], [-14.007, 1.308, -2.001], [-8.004, 0.0, -2.001], [-10.005, 1.308, -2.001], [-4.002, 0.0, -2.001], [-6.003, 1.308, -2.001], [0.0, 0.0, -2.001], [-2.001, 1.308, -2.001], [-12.006, 4.406, 0.0], [-14.007, 2.857, 0.0], [-8.004, 4.406, 0.0], [-10.005, 2.857, 0.0], [-4.002, 4.406, 0.0], [-6.003, 2.857, 0.0], [0.0, 4.406, 0.0], [-2.001, 2.857, 0.0], [-12.006, 0.0, 2.001], [-14.007, 1.308, 2.001], [-8.004, 0.0, 2.001], [-10.005, 1.308, 2.001], [-4.002, 0.0, 2.001], [-6.003, 1.308, 2.001], [0.0, 0.0, 2.001], [-2.001, 1.308, 2.001], [-12.006, 4.406, 4.002], [-14.007, 2.857, 4.002], [-8.004, 4.406, 4.002], [-10.005, 2.857, 4.002], [-4.002, 4.406, 4.002], [-6.003, 2.857, 4.002], [0.0, 4.406, 4.002], [-2.001, 2.857, 4.002], [-12.006, 0.0, 6.003], [-14.007, 1.308, 6.003], [-8.004, 0.0, 6.003], [-10.005, 1.308, 6.003], [-4.002, 0.0, 6.003], [-6.003, 1.308, 6.003], [0.0, 0.0, 6.003], [-2.001, 1.308, 6.003], [-15.917, 4.284, 7.859], [-4.028, 4.274, 7.816], [-7.916, 4.278, 7.893], [-12.112, 4.393, 7.965], [-10.033, 2.906, 7.946], [-1.986, 2.799, 8.117], [-5.952, 2.523, 8.339], [-13.925, 2.595, 8.246], [-12.491, 0.505, 9.436], [-15.89, 5.372, 9.902], [-8.582, 5.206, 9.915], [-10.268, 1.118, 9.882], [-4.404, 4.975, 9.975], [-1.575, 2.41, 10.874], [-6.429, 3.225, 11.309], [-14.863, 2.965, 11.497], [-7.144, 0.639, 11.336], [-9.36, 2.997, 11.439], [-2.406, 5.593, 11.515], [-13.417, 5.853, 11.59], [-11.776, 3.173, 12.126], [-4.156, 2.888, 12.192], [-10.818, 5.795, 12.442], [-15.846, 5.783, 12.561], [-4.961, 5.826, 12.578], [-13.181, 1.622, 13.489], [-2.5, 1.497, 13.486], [-7.828, 1.53, 13.505], [-2.441, 4.226, 13.513], [-13.272, 4.384, 13.572], [-7.705, 3.948, 13.932], [-15.842, 2.915, 14.495], [-10.454, 2.906, 14.468], [-5.195, 2.895, 14.56], [-9.154, 5.724, 15.191], [-6.483, 5.738, 15.297], [-1.17, 5.768, 15.346], [-14.516, 5.826, 15.356], [-11.826, 5.819, 15.34], [-3.812, 5.743, 15.366], [-7.825, 2.835, 16.353], [-2.491, 2.898, 16.295], [-13.155, 2.944, 16.266], [-5.164, 4.318, 17.222], [-15.832, 4.365, 17.212], [-10.47, 4.343, 17.17], [-5.149, 1.452, 17.22], [-15.836, 1.518, 17.214], [-10.504, 1.476, 17.185], [-7.834, 5.726, 18.126], [-2.486, 5.767, 18.17], [-13.16, 5.794, 18.162], [-6.49, 2.886, 19.059], [-1.15, 2.932, 19.084], [-11.837, 2.916, 19.052], [-3.81, 2.904, 19.076], [-14.496, 2.936, 19.074], [-9.17, 2.883, 19.044], [-5.153, 5.78, 19.996], [-15.831, 5.803, 20.007], [-10.506, 5.762, 19.989]]}}], "notes_on_the_results": {"notes": ["in cell 1 the two interfaces together are rich in the semiconductor's anions, as the search could choose among a face's endings and add atoms; a real contact with fewer to draw on could have another barrier", "in all of its cells the two crystals have mixed, so the interface isn't abrupt: the barrier there is that of the mixed layer found, and not of the contact's own crystal and face, and the interface energy includes the heat of that reaction, as far as this thin cell and short search let it go", "the search could add or remove atoms at the chemical potentials given, as if from a reservoir, and the interface energy includes what that gained; had the two crystals been their only source, with pure elements left over or the alloy's proportions shifted, the same cells would give 0.13 J/m², or less if those elements reacted in turn"]}, "run_times": ["structure search with the learned potential PET-MAD, 3 runs (85 to 179 atoms): 451 to 979 s each on 16 vCPUs (AMD EPYC, Intel Xeon).", "r²SCAN relaxation in our DFT code, 3 runs (85 to 179 atoms): 69 to 735 s each on 16 vCPUs (AMD EPYC, Intel Xeon).", "r²SCAN single point in our DFT code (85 atoms): 566 s on 16 vCPUs (Intel Xeon).", "r²SCAN single point in our DFT code, 2 runs (169 to 179 atoms): 92 to 115 s each on 60 vCPUs (AMD EPYC)."]}